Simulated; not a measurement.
{"formula": "La6ScAg5", "space_group": "Cmmm", "property": "plasma frequency and Fermi velocity", "method": {"name": "r²SCAN", "program": "The DFT code and BoltzTraP2 26.3.1", "known_error": "In our tests on 28 metals, its plasma frequencies missed the measured ones by 13% in the median and were mostly too high, most of all in the magnets Fe and FeSn, at 1.7 and 2.6 times the measured."}, "notes": ["BoltzTraP2 interpolated the bands from 735 irreducible k-points. The sums over the Fermi surface are at 300 K, without spin–orbit coupling. The plasma frequency is Drude's, unscreened. All electrons are taken to have one mean free path λ, which isn't calculated. Correlations that make electrons heavier are left out."], "values": {"plasma_frequency_eV": 2.44, "rms_fermi_velocity_1e5_m_per_s": 3.01, "resistivity_times_mean_free_path_1e-16_ohm_m2": 26.6, "lowest_plasma_frequency_eV": 2.31, "highest_plasma_frequency_eV": 2.62, "resistivity_times_mean_free_path_along_best_axis_1e-16_ohm_m2": 24.1, "resistivity_times_mean_free_path_along_worst_axis_1e-16_ohm_m2": 28.7}, "structure": {"cell": {"a": 5.34, "b": 16.53, "c": 7.675}, "sites": [["La", "4k", 0, 0, 0.2713], ["La", "8n", 0, 0.3253, 0.2432], ["Sc", "2b", 0.5, 0, 0], ["Ag", "2c", 0.5, 0, 0.5], ["Ag", "4i", 0, 0.1413, 0], ["Ag", "4j", 0, 0.1681, 0.5]], "relaxed_in": "r²SCAN", "starting_structure": "a calculated one from the Alexandria database"}, "ground_state": {"method": "r²SCAN", "program": "dft", "energy_above_hull_meV_per_atom": 50, "magnetic_order": "none"}, "notes_on_the_results": {"notes": ["The plasma frequency is 2.62 eV along a, 2.39 along c and 2.31 along b, with a root mean square of 2.44. On their own k-mesh, these sums have 0.71 states per eV and atom at the Fermi level.", "The resistivity times λ is 24.1 × 10⁻¹⁶ Ω m² along a, 27.4 along b and 28.7 along c, with a harmonic mean of 26.6."]}, "run_times": {"this_property": ["r²SCAN single point with band energies, 7 runs (12 atoms, 144 k-points): from 17 s (bands at 50 k-points) to 38 s (bands at 320 k-points) on 16 vCPUs (AMD EPYC), summing to 3.8 min.", "BoltzTraP2, band interpolation and Boltzmann transport, 4 runs (12 atoms, 12 bands): from 3 s (50 irreducible k-points) to 5 s (735 irreducible k-points) on 4 vCPUs (Intel Xeon), summing to 15 s.", "Together these used 62 vCPU-minutes."]}}